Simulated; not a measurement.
{"formula": "K2BaPu3O12", "space_group": "P-1", "property": "orbital make-up of the electronic states", "method": {"name": "r²SCAN+U (U = 1 eV on Pu), with Löwdin's projections of the states", "program": "dft", "known_error": "We haven't tested it with a U on an f shell, and without a U another choice of orbitals often changes a share by 10 to 60% of itself, and typically moves a centre by 0.1 eV, or by 0.3 for an early metal's d and 0.7 for a metal's p."}, "notes": ["The DFT code projects the states on free atoms' orbitals, made orthogonal by Löwdin's method, and our own script averages over energy, so counts and shares are approximate.", "A shell's centre is the mean energy of the middle 80% of its filled states, over all its element's atoms, and its marks are the means around their 10% and 90% points. Its count includes its share of the bonds, so a formally empty shell has one too.", "What a shell has below the lowest energy that is counted, as in the 2s bands of N, O and F, is left out, so its count can be short.", "Energies are from the valence-band top, and states are counted down to −12 eV, or −17 for K 3p and Ba 5p. A shell may have gaps between its marks, so its centre is a mean and needn't be a level. Weight in a distant band can pull a mark far out, and the centre too.", "The U lowers the filled states of the shell that it acts on and raises the empty ones, so these figures depend on its size.", "In reality the 5f states of Pu are much changed by spin–orbit coupling and by correlation, which are left out, so their figures are only a rough guide.", "The shares of the highest filled and the lowest empty state are means over any states that are degenerate with them. Those within 0.3 eV can differ, since a flatter band nearby can outweigh that state.", "The rest of the states lies in shells that aren't named, such as most elements' outer s, or in no orbital, as between the atoms. Most metals' empty p shells aren't projected on, so their neighbours' counts and shares take in part of that weight.", "The empty d shell of Ba is projected on for the shares, and not for the counts.", "The d shells of Ba and Pu are wide enough to take in part of the neighbours' states, so their weight in the filled states can be too high.", "These states are calculated without spin–orbit coupling, which would split Ba 5p.", "The remaining notes are on the crystal's structure and ground state.", "The crystal's structure is within 0.1 Å of space group C2/m.", "With spin–orbit coupling a gap in r²SCAN+U is usually too narrow, so it needn't be nearer the real one than the gap without.", "r²SCAN+U can choose the wrong magnetic order, or give one to a crystal that really has none.", "With a U, an order of the f orbitals can distort a crystal far more than it really does."], "caution": "The crystal's structure or ground state is in some doubt; see the notes after the results.", "structure": {"cell": {"a": 7.208, "b": 7.227, "c": 7.56, "alpha": 65.09, "beta": 65, "gamma": 68.22}, "sites": [["K", "2i", 0.4165, 0.417, 0.3316], ["Ba", "1a", 0, 0, 0], ["Pu", "1b", 0, 0, 0.5], ["Pu", "1c", 0, 0.5, 0], ["Pu", "1d", 0.5, 0, 0], ["O", "2i", 0.1179, 0.7359, 0.7414], ["O", "2i", 0.1353, 0.1459, 0.526], ["O", "2i", 0.1346, 0.5496, 0.1268], ["O", "2i", 0.2653, 0.2711, 0.8964], ["O", "2i", 0.268, 0.8808, 0.2487], ["O", "2i", 0.4546, 0.8729, 0.8637]], "relaxed_in": "r²SCAN+U (U = 1 eV on Pu)", "starting_structure": "a calculated one from the Alexandria database"}, "values": {"filled_shells": {"K 3p": {"electrons_per_atom": 6.0, "centre_eV": -12.04, "lower_mark_eV": -12.3, "upper_mark_eV": -11.9}, "Ba 5p": {"electrons_per_atom": 5.9, "centre_eV": -10.79, "lower_mark_eV": -10.9, "upper_mark_eV": -9.6}, "Pu 6d": {"electrons_per_atom": 1.6, "centre_eV": -3.48, "lower_mark_eV": -4.2, "upper_mark_eV": -2.3}, "Pu 5f": {"electrons_per_atom": 4.8, "centre_eV": -2.03, "lower_mark_eV": -3.2, "upper_mark_eV": -0.6}, "O 2p": {"electrons_per_atom": 4.5, "centre_eV": -2.39, "lower_mark_eV": -3.9, "upper_mark_eV": -0.6}}, "shares_within_0.3_eV_of_the_valence_band_top_percent": {"O 2p": 58, "Pu 5f": 36, "Ba 5d": 1, "the rest": 5}, "shares_within_0.3_eV_of_the_conduction_band_bottom_percent": {"Pu 5f": 84, "O 2p": 12, "Pu 6d": 1, "Ba 5d": 1, "the rest": 3}, "shares_of_the_highest_filled_state_percent": {"O 2p": 54, "Pu 5f": 42, "the rest": 4}, "shares_of_the_lowest_empty_state_percent": {"Pu 5f": 87, "O 2p": 9, "Pu 6d": 1, "Ba 5d": 1, "the rest": 2}, "other_spins_edge_below_the_valence_band_top_eV": 0.22, "other_spins_edge_above_the_conduction_band_bottom_eV": 0.04, "top_and_bottom_have_opposite_spins": false}, "ground_state": {"method": "r²SCAN+U", "program": "dft", "energy_above_hull_meV_per_atom": 67, "magnetic_order": "ferrimagnetic", "kind_of_order_is_decided_in_this_method": false}, "notes_on_the_results": {"notes": ["The highest energy at which K 3p holds most of the states is −11.88 eV, and the next band begins 1.00 eV above that. The highest energy at which Ba 5p holds most of the states is −10.63 eV, and the next band begins 6.15 eV above that.", "The remaining notes are on the crystal's structure and ground state.", "The crystal's relaxation began in space group R-3m with 18 atoms in the primitive cell, and didn't keep that symmetry.", "The ground state's moments on plutonium are the spins alone, without the orbital moments that spin–orbit coupling brings. The real moments on plutonium, and their order, may be quite different, or they may vanish.", "The magnetic order is undecided, since the lowest states are too close to rank with confidence.", "The electrons with a U may settle in several states, and this is the lowest that a search found in this cell."]}, "run_times": {"this_property": ["r²SCAN+U single point with density of states, 2 runs (18 atoms, 4×4×4 k-mesh, 9×9×9 k-mesh for the density of states, spin-polarised): 4.7 to 17 min each on 16 vCPUs (Intel Xeon).", "Of these, the runs added for the analysis of the shells (methods run: r²SCAN+U) used 4.4 vCPU-hours.", "Of these, the runs added for the analysis of the band edges (methods run: r²SCAN+U) used 75 vCPU-minutes.", "A calculation may also rest on runs that weren't added for it."]}}